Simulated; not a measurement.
{"formula": "BaYPt", "space_group": "P4/nmm", "property": "electric field gradients and quadrupole couplings", "method": {"name": "r²SCAN", "program": "dft", "known_error": "These runs use the DFT code's usual PAW data, as the ground state did."}, "notes": ["The gradients are for atoms at rest. Vzz is the tensor's principal value of largest size. A coupling is the size of eQVzz/h, for the isotope's tabulated quadrupole moment Q (Stone, IAEA, INDC(NDS)-0833, 2021).", "Spin–orbit coupling is left out, which can move the gradients at and beside Pt. In our tests it moved some heavy elements' by next to nothing, and Bi's in Bi₂Se₃ by over half.", "We haven't compared a gradient at Pt with measurement, so the known error doesn't cover it.", "The gradients are those of the magnetic state, whose order, uneven filling of the orbitals or slight distortion can give a site a gradient or an asymmetry that the structure's symmetry forbids. Where it makes a site's atoms differ, the largest is given. An NQR line leaves out the hyperfine field of that order, which would split it."], "caution": "Some of these results are doubtful; see the notes after them.", "structure": {"origin_choice": 2, "cell": {"a": 5.028, "c": 7.461}, "sites": [["Ba", "2c", 0.25, 0.25, 0.3859], ["Y", "2a", 0.75, 0.25, 0], ["Pt", "2c", 0.25, 0.25, 0.8157]], "relaxed_in": "r²SCAN", "starting_structure": "a calculated one from the Alexandria database"}, "values": {"sites": {"Ba": {"Vzz_1e21_V_per_m2": -2.91, "asymmetry": 0.0, "isotope": "137Ba", "quadrupole_coupling_size_MHz": 16.6, "highest_NQR_line_MHz": 8.3}, "Y": {"Vzz_1e21_V_per_m2": 4.76, "asymmetry": 0.0}, "Pt": {"Vzz_1e21_V_per_m2": 3.58, "asymmetry": 0.0, "Vzz_axis": "along c (towards a neighbouring Ba)"}}}, "ground_state": {"method": "r²SCAN", "program": "dft", "energy_above_hull_meV_per_atom": null, "magnetic_order": "ferromagnetic", "kind_of_order_is_decided_in_this_method": false}, "notes_on_the_results": {"notes": ["By Löwdin's projections in the DFT code, Pt's d orbitals hold 9.06 electrons, and dxy + dx²−y² − (dxz + dyz)/2 − dz² is −0.03, with z along the axis of Vzz. These counts move charge from anions to cations, so they compare only between sites with like neighbours, and to about 0.03 electron. A positive imbalance makes Vzz more positive, but uneven p orbitals, which aren't counted, often outweigh it.", "The gradient at Pt is what is left of large parts that cancel.", "At Ba and Y, a coarser mesh of k-points may change the gradient by up to a quarter, or by 0.04 × 10²¹ V/m² where it is small.", "The remaining notes are on the crystal's structure and ground state.", "The magnetic order is undecided, since the lowest states are too close to rank with confidence. DFT often gives a metal weak moments that the real one lacks, so this one's may not be real.", "We don't give the energy above the hull, which is in doubt."]}, "run_times": {"this_property": ["r²SCAN single point with electric field gradients (6 atoms, 2,048 k-points, spin-polarised): 2.4 min on 4 vCPUs (Intel Xeon).", "r²SCAN single point with electric field gradients on a coarser k-mesh as a check (6 atoms, 972 k-points, spin-polarised): 61 s on 4 vCPUs (Intel Xeon).", "r²SCAN single point (6 atoms, 490 k-points, spin-polarised): 63 s on 4 vCPUs (AMD EPYC).", "Together these used 18 vCPU-minutes."]}}